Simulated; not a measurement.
{"formula": "GeS2", "space_group": "Fdd2", "property": "band gap", "method": {"name": "HSE06, without phonons or spin–orbit coupling, but for the values that name the coupling", "program": "dft", "known_error": "In our tests on 150 semiconductors to which it gave 1 to 4 eV, HSE06 missed the measured gap by 0.3 eV on average, and was up to about 1 eV too narrow in ionic ones."}, "notes": ["HSE06's band edges were sought on its k-mesh, at points where the ground state's bands lie at or near their edges, and where its own levels pointed to a narrower gap. So a place that symmetry doesn't fix is usually taken from those bands, and is only rough.", "Coordinates of k are in the reciprocal axes of the conventional cell."], "values": {"band_gap_eV": 3.53, "gap_type": "indirect", "valence_top_at": "near k = (1, 1, 0.22)", "conduction_bottom_at": "near k = (0, 0.5, 0.17)", "least_direct_gap_eV": 3.6, "least_direct_gap_at": "near k = (0, 0.5, 0.17)", "band_gap_with_spin_orbit_eV": 3.53}, "measured": ["Measured on GeS2 (phase not stated): band gap 3.4 eV.", "Measured on GeS2 (amorphous): optical gap 3.07 eV (298 K, Tauc gap).", "Measured on GeS2 (amorphous): optical gap 3.2 eV (298 K, approximate)."], "structure": {"cell": {"a": 11.762, "b": 22.524, "c": 6.885}, "sites": [["Ge", "8a", 0, 0, 0], ["Ge", "16b", 0.1243, 0.1124, 0.2664], ["S", "16b", 0.0497, 0.4258, 0.3032], ["S", "16b", 0.0595, 0.3716, 0.8175], ["S", "16b", 0.0908, 0.2712, 0.4115]], "relaxed_in": "r²SCAN+rVV10", "starting_structure": "a calculated one from the Materials Project"}, "ground_state": {"method": "r²SCAN+rVV10", "program": "dft", "energy_above_hull_meV_per_atom": 6, "band_gap_eV": 2.72, "magnetic_order": "none"}, "notes_on_the_results": {"notes": ["Spin–orbit coupling doesn't change the gap in r²SCAN on this structure, and so is taken not to change HSE06's.", "The remaining notes are on the crystal's structure and ground state.", "The crystal's relaxation began in space group Pc with 36 atoms in the primitive cell, and ended within 0.03 Å of the higher symmetry of space group Fdd2.", "The crystal lies 6 meV per atom above another structure of this formula, a measured one (COD 1528803) in space group I-42d."]}, "run_times": {"this_property": ["HSE06 single point with band energies (18 atoms, 20 k-points, bands at 6 k-points): 50 s on 16 vCPUs (AMD EPYC).", "r²SCAN single point, 2 runs (18 atoms): 14 s (20 k-points) and 30 s (96 k-points) on 4 vCPUs (AMD EPYC).", "r²SCAN single point with band energies, 2 runs (18 atoms, 20 k-points): 13 s (bands at 37 k-points) and 17 s (bands at 55 k-points) on 16 vCPUs (AMD EPYC).", "r²SCAN single point with band energies (18 atoms, 20 k-points, bands at 20 k-points): 24 s on 4 vCPUs (AMD EPYC).", "r²SCAN+SOC single point with band energies (18 atoms, 20 k-points, with a search for the band edges over many further k-points): 84 s on 16 vCPUs (AMD EPYC).", "Together these used 48 vCPU-minutes.", "Of these, the runs added for a study of the band edges with spin–orbit coupling (methods run: r²SCAN, r²SCAN+SOC) used 35 vCPU-minutes.", "A calculation may also rest on runs that weren't added for it."]}}